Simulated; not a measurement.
{"formula": "La3CuAl3", "space_group": "C2/m", "property": "Bader charges", "method": {"name": "r²SCAN, with Bader's analysis of the density", "program": "our DFT code", "known_error": "In our tests on over 100 crystals, our DFT code's and VASP's mean charges of an element differed by 0.01 e in the median, and by about 0.3 e at most, in perchlorates, where our DFT code's match a calculation with all the electrons."}, "notes": ["Sites are numbered by element in the order of the structure's list, and are given only where an element's atoms differ by 0.05 e or more.", "A Bader charge is not an oxidation state: in a salt it's usually smaller, and in an alloy it also counts how the atoms share the space.", "Our own script averages the atoms' charges, and gives any maximum of the density on a bond between two like atoms of a non-metal or metalloid to those atoms.", "Electrons between the atoms, as in an electride, count as an atom's unless the density has a maximum there."], "structure": {"cell": {"a": 10.819, "b": 4.751, "c": 13.74, "beta": 101}, "sites": [["La", "4i", 0.0112, 0, 0.2542], ["La", "4i", 0.1777, 0, 0.5551], ["La", "4i", 0.3612, 0, 0.8682], ["Cu", "4i", 0.3326, 0, 0.0947], ["Al", "4i", 0.1146, 0, 0.9726], ["Al", "4i", 0.3111, 0, 0.2742], ["Al", "4i", 0.4832, 0, 0.5921]], "relaxed_in": "r²SCAN", "starting_structure": "a calculated one from the Alexandria database"}, "values": {"mean_charges_e": {"La": 1.05, "Cu": -1.3, "Al": -0.62}, "charges_of_unlike_sites_e": {"La1": 0.97, "La2": 0.98, "La3": 1.19, "Al1": -0.09, "Al2": -0.68, "Al3": -1.08}, "mean_basin_volumes_Å3": {"La": 25.6, "Cu": 22.8, "Al": 24.6}}, "ground_state": {"method": "r²SCAN", "program": "our DFT code", "energy_above_hull_meV_per_atom": 57, "magnetic_order": "none"}, "run_times": {"this_property": ["Our DFT code, r²SCAN single point with Bader charges (14 atoms, 288 k-points): 23 s on 16 vCPUs (AMD EPYC)."]}}